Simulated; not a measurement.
{"formula": "InAl3Sb4", "space_group": "P-43m", "property": "point defect", "of": {"defect": "In on Al's site"}, "method": {"name": "r²SCAN+rVV10 supercell at one k-point, searched from several starting structures in PBEsol, corrected for its size, and set against HSE06's band edges", "program": "VASP 6.6.1, with our DFT code for the band edges and the permittivity, and pydefect 0.10.1 for the correction", "known_error": "This sort of defect wasn't checked systematically, but donors' levels deeper than 0.1 eV were 0.4 eV from measured ones on average, and anion vacancies' 0.6 eV; formation energies were 0.5 eV off for Schottky and Frenkel pairs, nearly all in halides, and a like calculation of neutral oxygen vacancies was 0.8 eV off."}, "notes": ["Charges from +2 to −2 were calculated, in a supercell of 48 atoms whose images lie 10.8 Å apart. There, at one mean-value k-point, away from Γ, VASP relaxed eleven defect structures with PBEsol, and then, with r²SCAN+rVV10, the best at each charge that the defect held. A relaxation stops, often at its first step in the second functional, once it is predicted to gain under 4 meV more in the first or 8 meV in the second, and that gain is counted. One that runs out of steps may have up to 50 meV left. The size correction (after Kumagai and Oba) uses a static permittivity of 12.5.", "An electron that might trap itself beside it wasn't sought. Only the nearest neighbours are listed, so longer bonds may be left out.", "The remaining notes are on the crystal's structure and ground state.", "Without spin–orbit coupling, a narrow gap in r²SCAN+rVV10 of a compound of Sb, Te, Hg or Tl can be too wide as well as too narrow.", "With spin–orbit coupling a gap in r²SCAN+rVV10 is usually too narrow, so it needn't be nearer the real one than the gap without."], "structure": {"cell": {"a": 6.245}, "sites": [["In", "1a", 0, 0, 0], ["Al", "3c", 0, 0.5, 0.5], ["Sb", "4e", 0.2582, 0.2582, 0.2582]], "relaxed_in": "r²SCAN+rVV10", "starting_structure": "an ordered model of a disordered alloy, made by putting other elements into a structure from the Materials Project or the Crystallography Open Database and relaxing it with the learned potential PET-OMat"}, "values": {"host_band_gap_eV": 1.51, "stable_charges": [0], "transition_levels": [], "formation_energy_with_fermi_level_at_valence_band_top_eV": {"0": -0.01}, "formation_energy_with_fermi_level_in_mid_gap_eV": -0.01, "growth_for_these_energies": {"favours_the_defect": "most", "chemical_potentials_from_elements_at_0_K_eV": {"In": 0.0, "Al": -0.07}, "in_equilibrium_with": ["the phases into which the crystal would decompose, in its place", "solid InAlSb₂ from Alexandria"]}}, "ground_state": {"method": "r²SCAN+rVV10", "program": "our DFT code", "energy_above_hull_meV_per_atom": 6, "magnetic_order": "none"}, "notes_on_the_results": {"notes": ["Aligned by the mean electrostatic potential, HSE06's valence-band top lies 0.18 eV below r²SCAN+rVV10's, and its conduction-band bottom 0.16 eV above r²SCAN+rVV10's, whose gap is 1.17 eV with the supercell's settings. These values leave out spin–orbit coupling, which narrows the ground state's gap by 0.21 eV. Unless it is said below, a deep level stays put while those edges move, so its depth changes by that edge's shift.", "The defect is neutral at every Fermi level, with no level in the gap.", "At a charge of 0, it has 4 Sb at 2.80 Å, where Al had 4 Sb at 2.68 Å.", "These energies put the crystal 6 meV per atom above its competing phases of other formulas, which is within the functional's error, so it is taken as level with them, which narrows the chemical potentials' range or fixes them."]}, "run_times": {"this_property": ["Our DFT code, r²SCAN single point, 2 runs (8 atoms): 6 s (54 k-points) and 9 s (256 k-points) on 4 vCPUs (AMD EPYC).", "Our DFT code, r²SCAN single point with band energies, 3 runs (8 atoms): from 7 s (54 k-points, bands at 19 k-points) to 7 s (5×5×5 k-mesh, bands at 4 k-points) on 4 vCPUs (AMD EPYC), summing to 21 s.", "Our DFT code, HSE06 single point (8 atoms, 54 k-points): 21 s on 16 vCPUs (AMD EPYC).", "Our DFT code, r²SCAN DFPT Γ-point phonons, permittivity and Born charges with their ground state (8 atoms, 5×5×5 k-mesh, 7×7×7 k-mesh for the density and further k-points of its own for the field's response): 38 s on 16 vCPUs (AMD EPYC).", "pydefect, finite-size charge corrections, 10 runs: 2 to 3 s each on 4 vCPUs (AMD EPYC), summing to 21 s.", "Its runs, timed or not, include those on the perfect crystal, and any on an element, but not those behind its hull of competing phases."]}}